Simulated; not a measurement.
{"formula": "C3H5CuN4S", "space_group": "P2_1/c", "property": "electric field gradients and quadrupole couplings", "method": {"name": "r²SCAN+rVV10", "program": "dft", "known_error": "In our tests on 74 crystals, 83 quadrupole couplings of various elements lay typically 10% from the measured ones, and within 25% four times in five, though small ones can be far off."}, "notes": ["The gradients are for atoms at rest. Vzz is the tensor's principal value of largest size. A coupling is the size of eQVzz/h, for the isotope's tabulated quadrupole moment Q (Stone, IAEA, INDC(NDS)-0833, 2021). A site's number counts its element's sites in the structure's order.", "Our tests had no ²H, and no ¹⁴N in a molecule. Where water or a CH₃, NH₃ or NH₄ group turns, a measured coupling is an average, and can be far smaller.", "The remaining notes are on the crystal's structure and ground state.", "r²SCAN+rVV10 puts Cu's and Ag's filled d levels too high, so such a compound's gap is typically 0.6 to 1.1 eV too narrow, and can close."], "caution": "Some of these results are doubtful; see the notes after them.", "values": {"sites": {"Cu": {"Vzz_1e21_V_per_m2": 6.89, "asymmetry": 0.65, "Vzz_axis": "at 79° to its shortest bond (to N)", "isotope": "63Cu", "quadrupole_coupling_size_MHz": 36.6, "highest_NQR_line_MHz": 19.6}, "C1": {"Vzz_1e21_V_per_m2": -0.54, "asymmetry": 0.79}, "C2": {"Vzz_1e21_V_per_m2": 3.28, "asymmetry": 0.2}, "C3": {"Vzz_1e21_V_per_m2": 0.95, "asymmetry": 0.18}, "N1": {"Vzz_1e21_V_per_m2": 6.64, "asymmetry": 0.71, "isotope": "14N", "quadrupole_coupling_size_MHz": 3.28, "highest_NQR_line_MHz": 3.04}, "N2": {"Vzz_1e21_V_per_m2": 6.25, "asymmetry": 0.77, "isotope": "14N", "quadrupole_coupling_size_MHz": 3.09, "highest_NQR_line_MHz": 2.91}, "N3": {"Vzz_1e21_V_per_m2": 6.53, "asymmetry": 0.91, "isotope": "14N", "quadrupole_coupling_size_MHz": 3.23, "highest_NQR_line_MHz": 3.15}, "N4": {"Vzz_1e21_V_per_m2": -8.57, "asymmetry": 0.58, "isotope": "14N", "quadrupole_coupling_size_MHz": 4.24, "highest_NQR_line_MHz": 3.79}, "H1": {"Vzz_1e21_V_per_m2": 2.71, "asymmetry": 0.04, "isotope": "2H", "quadrupole_coupling_size_MHz": 0.187, "highest_NQR_line_MHz": 0.142}, "H2": {"Vzz_1e21_V_per_m2": 2.77, "asymmetry": 0.05, "isotope": "2H", "quadrupole_coupling_size_MHz": 0.191, "highest_NQR_line_MHz": 0.146}, "H3": {"Vzz_1e21_V_per_m2": 2.84, "asymmetry": 0.03, "isotope": "2H", "quadrupole_coupling_size_MHz": 0.196, "highest_NQR_line_MHz": 0.149}, "H4": {"Vzz_1e21_V_per_m2": 2.79, "asymmetry": 0.02, "isotope": "2H", "quadrupole_coupling_size_MHz": 0.193, "highest_NQR_line_MHz": 0.146}, "H5": {"Vzz_1e21_V_per_m2": 2.8, "asymmetry": 0.02, "isotope": "2H", "quadrupole_coupling_size_MHz": 0.193, "highest_NQR_line_MHz": 0.146}, "S": {"Vzz_1e21_V_per_m2": -21.0, "asymmetry": 0.81, "isotope": "33S", "quadrupole_coupling_size_MHz": 35.3, "highest_NQR_line_MHz": 19.5}}}, "structure": {"cell": {"a": 8.623, "b": 6.416, "c": 10.686, "beta": 106.98}, "sites": [["Cu", "4e", 0.008, 0.0877, 0.3465], ["C", "4e", 0.1744, 0.0091, 0.1435], ["C", "4e", 0.3543, 0.6819, 0.1021], ["C", "4e", 0.4837, 0.2096, 0.8731], ["N", "4e", 0.0582, 0.1956, 0.6192], ["N", "4e", 0.0965, 0.1416, 0.2013], ["N", "4e", 0.111, 0.233, 0.5169], ["N", "4e", 0.1853, 0.0818, 0.0296], ["H", "4e", 0.2755, 0.7051, 0.0027], ["H", "4e", 0.3684, 0.5147, 0.12], ["H", "4e", 0.408, 0.2376, 0.7733], ["H", "4e", 0.4186, 0.2308, 0.4393], ["H", "4e", 0.5012, 0.542, 0.6108], ["S", "4e", 0.2419, 0.7323, 0.7134]], "relaxed_in": "r²SCAN+rVV10", "starting_structure": "a measured one from the Crystallography Open Database"}, "ground_state": {"method": "r²SCAN+rVV10", "program": "dft", "energy_above_hull_meV_per_atom": 279, "magnetic_order": "none"}, "notes_on_the_results": {"notes": ["By Löwdin's projections, Cu's d orbitals hold 9.73 electrons, and dxy + dx²−y² − (dxz + dyz)/2 − dz² is 0.00, with z along the axis of Vzz. These counts move charge from anions to cations, so they compare only between sites with like neighbours, and to about 0.03 electron. A positive imbalance makes Vzz more positive, but uneven p orbitals, which aren't counted, often outweigh it.", "Where the asymmetry is near 1, Vzz's sign and axis say little."]}, "run_times": {"this_property": ["r²SCAN+rVV10 single point with electric field gradients (56 atoms, 72 k-points): 31 s on 16 vCPUs (AMD EPYC).", "r²SCAN+rVV10 single point (56 atoms, 72 k-points): 34 s on 16 vCPUs (AMD EPYC).", "Together these used 17 vCPU-minutes."]}}